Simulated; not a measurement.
{"formula": "CuOsCl6", "space_group": "C2/m", "property": "magnetic ground state among collinear orders", "method": {"name": "r²SCAN+rVV10", "program": "dft", "known_error": "On insulators without a U in our tests, it told rightly whether a magnet has a net moment or is an antiferromagnet in 124 of 135, missed measured ordered moments by 0.4 μB on average, and gave an order to 9 of 22 that really have none. Its competing phases and elements may have used any of our builds. Put on one zero, their energies agreed within 0.13 meV per atom in nine of ten, but about one magnetic run in fifty ended in another state."}, "notes": ["The moments are spins alone, and a site's is that within a sphere whose radius is about 0.4 of its atom's shortest bond. That holds only a third to three quarters of a 4d or 5d ion's spin.", "A label such as Cl1 counts that element's sites, in the structure's order.", "The values with spin–orbit coupling rest on a further run, with no atom moved and the spins started along c. All the others leave it out.", "r²SCAN binds monovalent Cu in halides too weakly against divalent Cu and the metal, by 0.3 to 0.5 eV for each Cu atom in our tests against measurement. So it makes the real CuCl, CuBr and CuI unstable, and halides with less Cu too stable.", "Without a U, the gap in r²SCAN+rVV10 of a compound with moments on an open d shell can be several times too narrow.", "The magnetic orders were compared without spin–orbit coupling, which is strong on Os, and can change which is lowest."], "caution": "Some of these results are doubtful; see the notes after them.", "values": {"magnetic_order": "antiferromagnetic", "kind_of_order_is_decided_in_this_method": true, "net_moment_μB_per_formula_unit": 0.0, "site_moments_μB": {"Cu": [0.58, -0.58], "Os": [1.07, -1.07], "Cl1": [0.14, -0.14], "Cl2": [0.1, -0.1]}, "with_spin_orbit": {"sizes_of_spin_moments_μB": {"Cu": 0.58, "Os": 1.02}}, "without_it_on_the_same_k_points": {"sizes_of_spin_moments_μB": {"Cu": 0.58, "Os": 1.08}}, "list_of_orders": [{"order": "the ground state's order (spins opposed in none of the Cu–Os pairs at 3.43 Å, all at 5.19 Å and half of the Cu–Cu pairs at 6.01 Å)", "energy_meV_per_magnetic_atom": -14.3}, {"order": "spins opposed in half of the Cu–Os pairs at 3.43 Å, half at 5.19 Å and none of the Cu–Cu pairs at 6.01 Å", "energy_meV_per_magnetic_atom": -12.2}, {"order": "spins opposed in half of the Cu–Os pairs at 3.43 Å, half at 5.19 Å and half of the Cu–Cu pairs at 6.01 Å", "energy_meV_per_magnetic_atom": -11.7}, {"order": "Cu opposed to Os (spins opposed in all of the Cu–Os pairs at 3.43 Å, all at 5.19 Å and none of the Cu–Cu pairs at 6.01 Å)", "energy_meV_per_magnetic_atom": -2.5}, {"order": "parallel spins", "energy_meV_per_magnetic_atom": 0}]}, "structure": {"cell": {"a": 6.199, "b": 10.271, "c": 6.85, "beta": 123.39}, "sites": [["Cu", "2a", 0, 0, 0], ["Os", "2c", 0, 0, 0.5], ["Cl", "4i", 0.439, 0, 0.7206], ["Cl", "8j", -0.0025, 0.1525, 0.7574]], "relaxed_in": "r²SCAN+rVV10", "starting_structure": "a calculated one from the Alexandria database"}, "ground_state": {"method": "r²SCAN+rVV10", "program": "dft", "energy_above_hull_meV_per_atom": 12}, "notes_on_the_results": {"notes": ["By their coarse meshes of k-points, the list's energies can be several meV off.", "Spins are parallel out to 3.42 Å, and opposed in all of the Cu–Os pairs at 5.18 Å and in half of the Cu–Cu pairs at 6.00 Å. The spins form alternating (110) layers, 4.6 Å apart. The pairs that Cl bridges at over 140° are Cu–Cl–Os at 5.18 Å (180°), all opposed.", "This is the lowest state found from 15 collinear starts. The list's distances and energies, per Cu or Os atom, are from rougher runs with fewer k-points, on the structure relaxed from parallel spins. With the two compared states relaxed and with the full k-points, this state lies 14.3 meV per Cu or Os atom below parallel spins. The list leaves out further states, from −11.2 up."]}}